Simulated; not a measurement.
{"series": "Permittivity and gap: a (100) superlattice of anatase TiO₂ and another oxide, with 2 and 1 planes of cations in turn, stress-free", "what_changes": "that oxide", "about": "These values are gathered from the members' own records, and the series may have further members that aren't given here. A pair of members is compared in the methods that have both. The methods disagree on it if two put it in opposite orders, each by more than any stated margin, and it's otherwise too close to tell if one is within that margin. Signs are counted likewise. A percentage is null where the mean size is within the margin. Agreement between methods doesn't show that they're right.", "quantities": [{"quantity": "1000 over the static permittivity normal to the layers", "methods_and_checks": ["DFT in VASP at 0 K, in small ordered cells, from structures that the learned potential PET-MAD proposed. Each functional has its own relaxations. A ferroelectric cell's permittivity is that of one frozen domain. So a dopant or strain that makes it more polar can lower it here, and yet raise it at room temperature, by bringing the Curie point nearer. No such permittivity has a check against measurements. Of the checks against measurements that bear on such cells, r²SCAN+rVV10 passed 1 and missed 2, as the members' records say. None was of a superlattice."], "members": [{"member": "GeO₂", "r²SCAN+rVV10": 33.3, "PBEsol": 30.7, "LDA": 34.0}, {"member": "HfO₂", "note": "Its own record lists a doubt.", "r²SCAN+rVV10": 20.4, "PBEsol": 19.1, "LDA": 24.3}, {"member": "SiO₂", "note": "By formal charges, its ions' shifts give a polarisation in µC/cm² of 14.9 in r²SCAN+rVV10, 14.7 in PBEsol and 14.9 in the LDA.", "r²SCAN+rVV10": 37.1, "PBEsol": 34.3, "LDA": 38.3}, {"member": "SnO₂", "r²SCAN+rVV10": 26.6, "PBEsol": 24.6, "LDA": 29.7}, {"member": "ZrO₂", "r²SCAN+rVV10": 18.0, "PBEsol": 17.6, "LDA": 22.9}], "agreement": {"margin": 0.5, "all methods": {"on_each_member's_sign": {"agree": 5, "disagree": 0}, "on_each_pair's_order": {"agree": 10, "disagree": 0}}, "PBEsol against r²SCAN+rVV10": {"on_each_member's_sign": {"agree": 5, "disagree": 0}, "on_each_pair's_order": {"agree": 10, "disagree": 0}, "mean_difference": -1.82, "mean_absolute_difference_as_percent_of_the_mean_size": 6.7, "mean_absolute_difference_in_changes_between_members_as_percent_of_their_mean_size": 11.9}, "LDA against r²SCAN+rVV10": {"on_each_member's_sign": {"agree": 5, "disagree": 0}, "on_each_pair's_order": {"agree": 10, "disagree": 0}, "mean_difference": 2.76, "mean_absolute_difference_as_percent_of_the_mean_size": 10.2, "mean_absolute_difference_in_changes_between_members_as_percent_of_their_mean_size": 21.7}}}, {"quantity": "1000 over the mean static permittivity", "methods_and_checks": ["DFT in VASP at 0 K, in small ordered cells, from structures that the learned potential PET-MAD proposed. Each functional has its own relaxations. A ferroelectric cell's permittivity is that of one frozen domain. So a dopant or strain that makes it more polar can lower it here, and yet raise it at room temperature, by bringing the Curie point nearer. No such permittivity has a check against measurements. Of the checks against measurements that bear on such cells, r²SCAN+rVV10 passed 1 and missed 2, as the members' records say. None was of a superlattice."], "members": [{"member": "GeO₂", "r²SCAN+rVV10": 36.1, "PBEsol": 33.8, "LDA": 37.5}, {"member": "HfO₂", "note": "Its own record lists a doubt.", "r²SCAN+rVV10": 18.3, "PBEsol": 15.7, "LDA": 23.3}, {"member": "SiO₂", "note": "By formal charges, its ions' shifts give a polarisation in µC/cm² of 14.9 in r²SCAN+rVV10, 14.7 in PBEsol and 14.9 in the LDA.", "r²SCAN+rVV10": 36.7, "PBEsol": 34.3, "LDA": 38.2}, {"member": "SnO₂", "r²SCAN+rVV10": 26.2, "PBEsol": 23.4, "LDA": 29.4}, {"member": "ZrO₂", "r²SCAN+rVV10": 17.7, "PBEsol": 16.7, "LDA": 23.7}], "agreement": {"margin": 0.5, "all methods": {"on_each_member's_sign": {"agree": 5, "disagree": 0}, "on_each_pair's_order": {"agree": 8, "disagree": 1, "too_close_to_tell": 1}}, "PBEsol against r²SCAN+rVV10": {"on_each_member's_sign": {"agree": 5, "disagree": 0}, "on_each_pair's_order": {"agree": 8, "disagree": 1, "too_close_to_tell": 1}, "mean_difference": -2.22, "mean_absolute_difference_as_percent_of_the_mean_size": 8.2, "mean_absolute_difference_in_changes_between_members_as_percent_of_their_mean_size": 7.0}, "LDA against r²SCAN+rVV10": {"on_each_member's_sign": {"agree": 5, "disagree": 0}, "on_each_pair's_order": {"agree": 9, "disagree": 0, "too_close_to_tell": 1}, "mean_difference": 3.42, "mean_absolute_difference_as_percent_of_the_mean_size": 12.7, "mean_absolute_difference_in_changes_between_members_as_percent_of_their_mean_size": 22.8}}}, {"quantity": "the permittivity between fields of ±1 MV/cm normal to the layers", "methods_and_checks": ["DFT in VASP at 0 K, in small ordered cells, from structures that the learned potential PET-MAD proposed. Each functional has its own relaxations. Of the checks against measurements that bear on such cells, r²SCAN+rVV10 passed none and missed 1, as the members' records say. None was of a superlattice."], "members": [{"member": "GeO₂", "r²SCAN+rVV10": 30.0, "PBEsol": 32.5, "LDA": 29.2}, {"member": "HfO₂", "note": "Its own record lists a doubt.", "r²SCAN+rVV10": 48.4, "PBEsol": 51.5, "LDA": 40.9}, {"member": "SiO₂", "r²SCAN+rVV10": 26.9, "PBEsol": 29.0, "LDA": 26.0}, {"member": "SnO₂", "r²SCAN+rVV10": 37.5, "PBEsol": 40.5, "LDA": 33.6}, {"member": "ZrO₂", "r²SCAN+rVV10": 54.6, "PBEsol": 55.8, "LDA": 43.6}], "agreement": {"margin": 1.3, "all methods": {"on_each_member's_sign": {"agree": 5, "disagree": 0}, "on_each_pair's_order": {"agree": 10, "disagree": 0}}, "PBEsol against r²SCAN+rVV10": {"on_each_member's_sign": {"agree": 5, "disagree": 0}, "on_each_pair's_order": {"agree": 10, "disagree": 0}, "mean_difference": 2.38, "mean_absolute_difference_as_percent_of_the_mean_size": 6.0, "mean_absolute_difference_in_changes_between_members_as_percent_of_their_mean_size": 6.4}, "LDA against r²SCAN+rVV10": {"on_each_member's_sign": {"agree": 5, "disagree": 0}, "on_each_pair's_order": {"agree": 10, "disagree": 0}, "mean_difference": -4.82, "mean_absolute_difference_as_percent_of_the_mean_size": 12.2, "mean_absolute_difference_in_changes_between_members_as_percent_of_their_mean_size": 36.6}}}, {"quantity": "the gap, in eV", "methods_and_checks": ["DFT in VASP at 0 K, in small ordered cells, from structures that the learned potential PET-MAD proposed. Each functional has its own relaxations, but for the hybrids and any G₀W₀, which are on the r²SCAN+rVV10 structures. Of the checks against measurements that bear on such cells, HSE06 passed 1 and missed none, as the members' records say. None was of a superlattice."], "members": [{"member": "GeO₂", "r²SCAN+rVV10": 2.86, "PBEsol": 2.45, "LDA": 2.43, "HSE06": 4.07, "dielectric-dependent hybrid": 4.09}, {"member": "HfO₂", "note": "Its own record lists a doubt.", "r²SCAN+rVV10": 2.76, "PBEsol": 2.36, "LDA": 2.37, "HSE06": 3.92, "dielectric-dependent hybrid": 3.94}, {"member": "SiO₂", "r²SCAN+rVV10": 2.57, "PBEsol": 2.18, "LDA": 2.21, "HSE06": 3.78, "dielectric-dependent hybrid": 3.92}, {"member": "SnO₂", "r²SCAN+rVV10": 2.93, "PBEsol": 2.53, "LDA": 2.54, "HSE06": 4.11, "dielectric-dependent hybrid": 4.18}, {"member": "ZrO₂", "r²SCAN+rVV10": 2.78, "PBEsol": 2.39, "LDA": 2.4, "HSE06": 3.93, "dielectric-dependent hybrid": 3.91}], "agreement": {"margin": 0.02, "all methods": {"on_each_member's_sign": {"agree": 5, "disagree": 0}, "on_each_pair's_order": {"agree": 7, "disagree": 1, "too_close_to_tell": 2}}, "PBEsol against r²SCAN+rVV10": {"on_each_member's_sign": {"agree": 5, "disagree": 0}, "on_each_pair's_order": {"agree": 9, "disagree": 0, "too_close_to_tell": 1}, "mean_difference": -0.398, "mean_absolute_difference_as_percent_of_the_mean_size": 14.3, "mean_absolute_difference_in_changes_between_members_as_percent_of_their_mean_size": 6.1}, "LDA against r²SCAN+rVV10": {"on_each_member's_sign": {"agree": 5, "disagree": 0}, "on_each_pair's_order": {"agree": 9, "disagree": 0, "too_close_to_tell": 1}, "mean_difference": -0.39, "mean_absolute_difference_as_percent_of_the_mean_size": 14.0, "mean_absolute_difference_in_changes_between_members_as_percent_of_their_mean_size": 18.3}, "HSE06 against r²SCAN+rVV10": {"on_each_member's_sign": {"agree": 5, "disagree": 0}, "on_each_pair's_order": {"agree": 9, "disagree": 0, "too_close_to_tell": 1}, "mean_difference": 1.18, "mean_absolute_difference_as_percent_of_the_mean_size": 42.5, "mean_absolute_difference_in_changes_between_members_as_percent_of_their_mean_size": 20.7}, "dielectric-dependent hybrid against r²SCAN+rVV10": {"on_each_member's_sign": {"agree": 5, "disagree": 0}, "on_each_pair's_order": {"agree": 7, "disagree": 0, "too_close_to_tell": 3}, "mean_difference": 1.23, "mean_absolute_difference_as_percent_of_the_mean_size": 44.2, "mean_absolute_difference_in_changes_between_members_as_percent_of_their_mean_size": 62.2}}}]}